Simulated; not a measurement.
{"formula": "Nb3PoCl7", "space_group": "P6_3mc", "property": "relaxed structure and formation energy", "method": {"name": "r²SCAN+rVV10", "program": "our DFT code", "known_error": "On layered crystals in our tests, it missed measured formation enthalpies by 0.08 eV per atom and volumes by 1.9% on average."}, "notes": ["A learned potential took the relaxation's first steps, and DFT finished it. No distortion of lower symmetry was looked for, except any that an order of spins or orbitals brings, so the crystal may be unstable against one.", "The values with spin–orbit coupling rest on a further run, with no atom moved. All the others leave it out. In our tests on six compounds, our DFT code and VASP differed by 0.01 eV per atom on average in the coupling's effect on the formation energy.", "The hull is built from a list of measured and predicted phases of these elements, in the same method. Most of those were relaxed by a learned potential and then loosely by DFT, which in a few left the potential's cell as it was.", "In our tests the cohesive energies of 22 transition metals missed by 0.4 eV per atom on average, and a compound carries its elements' errors in proportion.", "Without spin–orbit coupling, which lowers free atoms of Tl, Pb, Bi and Po, the cohesive energy is too high.", "The density takes Po's mass number as 209.", "A label such as Cl1 counts that element's sites, in the structure's order.", "The formation energy is relative to bcc Nb, simple cubic Po and Cl₂ molecules.", "Nearly all the compounds of Po from which the hull is built are copies of like elements' compounds, so a missing competing phase is likelier than usual.", "Polonium has no stable isotope, so this crystal is radioactive."], "caution": "Some of these results are doubtful; see the notes after them.", "structure": {"cell": {"a": 6.895, "c": 13.615}, "sites": [["Nb", "6c", 0.14, 0.86, 0], ["Po", "2a", 0, 0, 0.1637], ["Cl", "2b", "1/3", "2/3", 0.8982], ["Cl", "6c", 0.1668, 0.8332, 0.3851], ["Cl", "6c", 0.4996, 0.5004, 0.0951]], "relaxed_in": "r²SCAN+rVV10", "before_relaxation": {"source": "a guess, made by putting other elements into another crystal's structure, with its cell estimated from like compounds, by learned potentials and a fit to DFT's volumes", "space_group": "P6_3mc", "cell": {"a": 6.997, "c": 14.873}, "sites": [["Nb", "6c", 0.1386, 0.8614, 0], ["Po", "2a", 0, 0, 0.1511], ["Cl", "2b", "1/3", "2/3", 0.9084], ["Cl", "6c", 0.1609, 0.8391, 0.3939], ["Cl", "6c", 0.5, 0.5, 0.0828]]}}, "values": {"formation_energy_eV_per_atom": -1.48, "energy_above_hull_meV_per_atom": 18, "cohesive_energy_eV_per_atom": 4.38, "band_gap_eV": 0.83, "gap_is_direct": true, "least_direct_gap_eV": 0.83, "density_g_per_cm3": 4.36, "volume_Å3_per_atom": 25.48, "magnetic_order": "none", "formation_energy_with_spin_orbit_eV_per_atom": -1.466, "band_gap_with_spin_orbit_eV": 0.74, "least_direct_gap_with_spin_orbit_eV": 0.77, "dimensions_of_bonding": 2, "is_polar": true, "nearest_neighbours_Å": {"Nb–Cl": 2.43, "Nb–Po": 2.79}, "neighbours": {"Nb": "5 Cl (2 at 2.43, 2 at 2.52 and 1 at 2.69 Å), 1 Po at 2.79 Å and 2 Nb at 2.90 Å", "Po": "3 Nb at 2.79 Å", "Cl1": "3 Nb at 2.69 Å", "Cl2": "2 Nb at 2.43 Å (73° apart)", "Cl3": "2 Nb at 2.52 Å (105° apart)"}, "lowest_mixture_of_other_formulas": [{"formula": "Nb3Cl8", "space_group": "P-3m1", "share_of_atoms": 0.875, "formation_energy_eV_per_atom": -1.655, "structure_is_from": "the Materials Project"}, {"formula": "NbPo2", "space_group": "C2/m", "share_of_atoms": 0.068, "formation_energy_eV_per_atom": -0.252, "structure_is_by_analogy": true}, {"formula": "NbPo4", "space_group": "P4/mcc", "share_of_atoms": 0.057, "formation_energy_eV_per_atom": -0.184, "structure_is_by_analogy": true}], "energy_above_that_mixture_meV_per_atom": -5}, "notes_on_the_results": {"notes": ["Through its 5 Cl, Nb shares edges with 2 Nb, and corners with 2 Nb (Nb–Cl–Nb 73°). That count leaves out Po.", "The strongest bonds, judged by their lengths, form layers, and the shortest contact between those is Po–Cl at 3.61 Å.", "The crystal lies 18 meV per atom above another structure of this formula, one built by analogy with a form of Nb₃TeCl₇, in space group P-3m1. That structure has a formation energy of −1.499 eV per atom and 23.9 Å³ per atom, and is listed with 22 atoms in its primitive cell. On its own mesh of k-points, that structure's gap is 0.8 eV in r²SCAN+rVV10 (a full calculation, which looks between those k-points, may find it up to 1 eV narrower, or closed).", "The relaxed crystal is itself among the listed phases, one built by analogy with a form of Nb₃TeI₇.", "No lower state came from starting with parallel or opposed spins.", "The band gap is direct, at M.", "Spin–orbit coupling changes the gap by at most a third, and on average narrows the direct gaps by under a third of the least one, so the bands are taken not to be inverted by it.", "Spin–orbit coupling narrows the gap in r²SCAN+rVV10 little, if at all. In our tests on such compounds of Pb, Bi or Po, that gap was typically 20 to 30% narrower than HSE06's, which may itself be too wide."]}, "run_times": {"relaxation_and_ground_state": ["The learned potential PET-MAD, first guess at the structure, which DFT may not use (22 atoms): 11 s on 4 vCPUs (AMD EPYC).", "Our DFT code, r²SCAN+rVV10 single point, 3 runs (22 atoms): from 34 s (144 k-points) to 83 s (32 k-points, spin-polarised, light settings) on 16 vCPUs (Intel Xeon), summing to 3.1 min.", "Our DFT code, r²SCAN+rVV10 single point, 2 runs (22 atoms, 32 k-points): 35 s (light settings) and 70 s on 4 vCPUs (Intel Xeon).", "Our DFT code, r²SCAN+rVV10 relaxation, 3 runs (22 atoms): from 44 s (75 k-points, 2 steps) to 5.8 min (50 k-points, 17 steps) on 16 vCPUs (Intel Xeon), summing to 8.0 min.", "Our DFT code, r²SCAN+rVV10 single point with band energies, 2 runs (22 atoms, 75 k-points): 13 s (bands at 5 k-points) and 42 s (bands at 36 k-points) on 16 vCPUs.", "Our DFT code, r²SCAN+rVV10+SOC single point with band energies, 2 runs (22 atoms, 32 k-points): 3.8 min (bands at 7 k-points) and 20 min (with a search for the band edges over many further k-points) on 16 vCPUs (Intel Xeon).", "Together these used 9.6 vCPU-hours."]}}